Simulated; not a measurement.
{"formula": "Cu2NiSbS4", "space_group": "I-42m", "property": "magnetocrystalline anisotropy and orbital moments", "method": {"name": "r²SCAN with spin–orbit coupling, in the projected form, by second variation, summed by tetrahedra", "program": "dft", "known_error": "On 20 ferromagnetic metals in our tests, given their measured structures and orders, it had the measured easy direction for 16 and the anisotropy constant within a factor of two for 10, but another order can reverse its sign. r²SCAN has no unique form for spins that can tilt. On 60 random magnets with small cells, in the DFT code but with smearing, older PAW data and coarser k-meshes, the spin–orbit part in its multicollinear form, which we trust less, differed from the projected form's by a median of 21%, and had the other sign for 6. In the projected form, second variation came within 10% of self-consistent runs for 56 of the 58 of those that had both."}, "notes": ["The anisotropy is for 0 K, and includes the dipolar energy. We haven't tested the orbital moments against measurements.", "The remaining notes are on the crystal's structure and ground state.", "Without a U, r²SCAN can turn an insulating sulfide or selenide with moments into a metal, as r²SCAN did GaV₄S₈ in our tests, though most such metals had no gap in HSE06 either.", "r²SCAN can give a metal moments that are too large, or that the real one lacks, and can choose the wrong order."], "structure": {"cell": {"a": 5.461, "c": 10.321}, "sites": [["Cu", "4d", 0, 0.5, 0.25], ["Ni", "2a", 0, 0, 0], ["Sb", "2b", 0, 0, 0.5], ["S", "8i", 0.2289, 0.2289, 0.1302]], "relaxed_in": "r²SCAN", "starting_structure": "a calculated one from the Alexandria database"}, "values": {"anisotropy_constant_MJ_per_m3": -0.18, "anisotropy_energy_meV_per_magnetic_atom": -0.17, "easy_plane_at_right_angles_to": "c", "direction_is_clear_of_the_k_point_error": true, "orbital_moments_μB": {"spins along c": {"Ni": 0.106}, "spins along [110]": {"Ni": 0.07}}}, "ground_state": {"method": "r²SCAN", "program": "dft", "energy_above_hull_meV_per_atom": 95, "magnetic_order": "antiferromagnetic"}, "notes_on_the_results": {"notes": ["In the calculated order, spins are opposed in all of the Ni–Ni pairs at 5.46 Å and in half at 6.45 Å. The real crystal's pattern can be another.", "Spin–orbit coupling is added to the collinear state by second variation. In r²SCAN the spin moments within atomic spheres are Ni ±0.88, S ±0.03 μB.", "The spins lie in the plane at right angles to c. Along c they cost 0.169 meV per magnetic atom more, so K = −0.176 MJ/m³, to within about 0.023 from the k-points and how they are summed. The order has less symmetry than the crystal, and this is for the domain whose spins are reversed by the shortest step along [1 −1 1] and kept by that along [111].", "In meV per magnetic atom, the energy along [110] less that along c is made of −0.176 from spin–orbit coupling in second variation with smearing, +0.007 from removing the smearing and +0.000 from the dipolar fields between the atoms (without a sample's shape). Half the change in each element's spin–orbit energy is Cu +0.047, Ni −0.084, Sb −0.051, S −0.090. That splits what two elements cause together equally between them, and would add up to the first part if second order were exact.", "Orbital moments are means over a site's atoms, projected on orthogonalised (Löwdin) atomic orbitals, in second variation, and positive where parallel to the atom's spin.", "The dipolar part is summed over the spin density of the run without spin–orbit coupling. It leaves out each atom's field on itself, taking an atom to be all the points that lie nearest to it.", "In its projected form, r²SCAN sees the spin density only along the direction that is being tested, so a tilt of the spins away from that direction has no exchange field.", "The finest k-mesh has 1,440 points. The directions' energies are summed on it by tetrahedra, which have no smearing but converge more slowly with the k-mesh. The density, the spin and orbital moments and the elements' shares have a Gaussian smearing of 0.1 eV. The PAW data and the cutoff, of 528 eV, are the defaults of the DFT code."]}, "run_times": {"this_property": ["r²SCAN single point (16 atoms, 180 k-points, spin-polarised): 84 s on 8 vCPUs (Intel Xeon).", "NumPy and SciPy, dipolar sum over the spin density: 11 s on 8 vCPUs (Intel Xeon).", "r²SCAN single point with force-theorem magnetic anisotropy, continued from the converged state (16 atoms, 180 k-points, 1,440-point k-mesh for the non-self-consistent bands, spin-polarised): 13 min on 8 vCPUs (Intel Xeon).", "Together these used 2.0 vCPU-hours."]}}